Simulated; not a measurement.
{"film": "WSi2", "face": "tetragonal WSi₂(112)", "precursor": "WO2Cl2", "co_reactants": ["SiH4"], "about": "A calculated cycle of thermal atomic layer deposition (ALD), in growth on one face of the film itself, so it says nothing of nucleation on another material. Its values are calculated, and use a measurement only where they say so. The precursor and the process may never have been tried, and volatility wasn't calculated. * marks an adsorbed species, (g) a gas and (s) a solid. Formulas show which atoms are joined, and no multiple bonds.", "caveat": "In rev-vdW-DF2's tests of this slab with Cl, CO and an adatom, a finer k-mesh than the energies' moved an energy of adsorption by up to 0.005 eV (0.3%), a wider cell (where the site was the same) by 0.04 eV (2.4%), and more held layers by 0.09 eV (5.5%), where the percentages are of those energies' mean size. Its outer atoms shift off their symmetric places, in patterns that lie within 0.02 eV a cell of one another. The film is taken to be this form of the crystal, though it may grow in another, or be amorphous.", "series": ["Thermal ALD on tetragonal WSi₂(112) with SiH4, in which the metal's precursor changes", "Thermal ALD on tetragonal WSi₂(112) from WO2Cl2, in which the co-reactant changes", "Thermal ALD from WO2Cl2 and SiH4, in which the film or its face changes"], "conditions": "WO2Cl2 at 10 Pa for 2 s, then SiH4 at 100 Pa for 10 s, each followed by 5 s in vacuum.", "method": {"slab": "The slab was cut from the crystal at rev-vdW-DF2's lattice (a = 3.226, c = 7.858 Å), and is 8.4 Å thick, with its lowest 57% of atoms held and Si outermost. In rev-vdW-DF2 it had the lowest surface energy of 19 endings of 9 low-index faces that aren't polar, each in its smallest cell, at chemical potentials midway between those of the film's equilibria with its two neighbouring solids.", "dft": "Plane-wave PAW DFT in our DFT code. Each adsorbed fragment and each step was calculated alone on a slab about 11 to 14 Å wide. Learned potentials proposed poses and paths, and rev-vdW-DF2 gave the structures and the adsorbates' harmonic vibrations. r²SCAN+rVV10, optB88-vdW and RPBE are single points on those. optB88-vdW is close kin to rev-vdW-DF2, so their agreement shows little. RPBE has no dispersion, and can leave a molecule unbound on those structures, which acts as a false barrier to its landing, so its kinetics means little for bulky precursors.", "network": "The steps were listed by rule: the loss of each ligand, the scissions of small fragments, chosen transfers of H and of ligands, and the ways to volatile products. A step outside that list may be faster. A metal complex or silane that any of our cycles doses is taken only in the pose in which it lands, even where a step makes it on the face. Some have a form that is lower by 0.2 to about 2 eV, so such a step can be far too slow.", "rates": "Harmonic transition-state theory, on the adsorbates' own modes less a saddle's lowest, with those under 50 cm⁻¹ raised to that, and ideal gases with their full entropy. There's no tunnelling, and equivalent paths count once. Diffusion and a molecule's landing in its adsorbed state are assumed to have no barrier. An atom joins or leaves a solid, with no barrier, as a bare adatom. On a flat face a lone one usually lies well above the solid, so the last ligand may leave more easily at a real step or island. A metal atom can also do so with one of the face's O, as at a kink, and in a further run with one halogen. Either can give etching, which may or may not be real. Where DFT's layers of a compound film's own elements, or of Al or Zn, gather into islands, atoms also pass straight between those and the solids, which can speed etching as well as growth, though a step's values are a lone adatom's. Other atoms first have to leave theirs.", "simulation": "Our own mean-field rate equations, with 15 sites a nm² and nothing fitted to measurements, ran from the clean face for up to 100 cycles. Residues can go on building up for thousands, so even a growth that isn't marked as still changing may later fall, or stop. By-products never return, one with a metal, Si or B but no C or H leaves no faster than its vapour pressure in that functional allows (where it isn't also a reactant, and the calculated solids and 100 Pa of O2 can make it up; RPBE's is often many powers of ten above the others', and can give false etching), and the face keeps its structure. In a cycle, residues stay on top and block the face, and a solid that their chemical potentials favour is only noted. The precursor was also run by itself, on the steps that all its cycles on this face share, and once more with its metal's carbides, nitrides, oxides and phosphides free to grow and one atomic layer of the film within reach. Any carbon of its own can also become graphite, with no barrier, in a third such run, and in no other. In those three its own O, and its N except on a nitride, are crowded as its other fragments are. No other solid has a surface of its own, so the model can miss the growth of an oxide that ends a real window. The cycles ended sooner only where they repeated exactly, or were very slow to integrate. Any others are marked as still changing if their deposit varied by over 5% plus 0.005 atoms a nm² in the last 30, unless they swing. A swing's mean can depend on the time steps. The metal and each calculated compound of the film's two elements can grow, with no barrier to nucleation or to mixing, though a bare metal atom reaches a compound only through its pure solid, and one atomic layer of the earlier film can react in each cycle, or in the whole of a reactant's run by itself. Many windows rest on that depth. Si or B that nothing takes up stays adsorbed, so its dose limits itself by assumption. Bare foreign adatoms that are under 1e-20 a site name no solid, unless the face also holds islands of them, or bare carbon chains.", "crowding": "A fragment's binding weakens as in DFT's layers of it, or of one with the same two or more atoms other than H, and steeply beyond the densest, which a small cell can make too sharp for a large ligand. Any other, and NH3, is raised by the layer's spreading pressure times its van der Waals footprint, and if it's volatile by at most its binding. Any attraction in DFT's layers is left out, unless single atoms gather into islands. A gas with a calculated vapour pressure counts as volatile above 1e-4 Pa, a sharp switch that can itself start or stop the growth. Only this cycle's own layers lend their curves, so another cycle on this face may crowd the same fragment differently. A molecule that may lie on top of the layer takes almost no room, so one that evaporates slowly can pile up past a layer. A metal complex's saddle is raised as its reactants are, and any other by the mean of its two sides. There are no hydrogen bonds between unlike species, so NH3 and H2O are hindered too much. In 5678 of our rev-vdW-DF2 calculations of a fragment or a saddle in a layer of another, made after this rule was chosen, the mean rise was 0.52 eV, and 0.80 eV by this rule, whose mean error was 0.50 eV (77% of the rises' mean size). 40% of those layers were of O, CO, Cl or F, and 75% on pure metals. A full layer can jam, since a step's products need their whole size in it, which can give a false lack of growth. Growth can be very sensitive to those sizes: making one residue 7% smaller cut one cycle's a hundredfold, and giving fragments that differ only in H their own sizes, in place of one, moved some onsets by over 200 K, in several functionals alike. The model also assumes that H crowds only H, that bare metal atoms crowd only each other, that a co-reactant's own O, N, halogen, Si, B, Al or Zn species crowd only each other (but for O beside a halide or oxide precursor), and that all the rest crowd each other. In DFT's layers those groups do crowd each other. The assumption stands in for a real layer's defects and for reactions on top of it, so the groups' amounts can add up to more than a real face holds. One further run has a single group."}, "checks_against_measurements": ["This model missed our pass mark against published processes (70% of each outcome right, and temperatures within 50 K, better than guessing their median and 75% in order). So did an earlier version, whose cases guided its changes. It ran at its own doses, on flat faces, and is fitted to no case, but wasn't built blind to any. Growth counted, self-limited or not, at any temperature that the paper tried, unless one foreign solid stayed favoured. The figures are rev-vdW-DF2's. Its new cases are too few for a pass. Of 6 processes that grew the metal, it grew it in 3, but all of those are just old cases with one more dose. In 6 that grew an oxide or a nitride, it grew no metal, but nothing else either. For 7 precursors, its temperatures of decomposition were a mean 219 K from the published ones (42% of the absolute temperature; +162 K with its sign), or 120 K (23%; +40 K) if their carbon can become graphite, against 85 K for guessing their median. Many of the published ones are only upper bounds, and one is disputed. On the old cases, which are no test of the changes, it grew the metal in 19 of the 24 that did (RPBE in 4, and rev-vdW-DF2 in 2 if every adsorbate crowds every other), and wrongly in 3 of the 11 that didn't. It was off by 78 K (16%; +58 K) in 18 lowest reported temperatures of growth, against 47 K for guessing, and by 267 K (50%; +255 K) in 8 of decomposition, or 126 K (24%; +37 K) with graphite, against 86 K. Temperatures outside 50 to 650 °C count as those ends, and without graphite 9 of the 15 precursors didn't decompose below 650 °C. Most of the processes that grew the metal burn the ligands of Ru, Rh or Ir, and none confirms the model's growth from a chloride, or of a silicide or an aluminide.", "Against the tabulated enthalpies of 26 whole reactions of 12 precursors (halides, carbonyls and RuO₄), for each molecule of precursor, the mean absolute error was 1.57 eV (47% of the mean size) in rev-vdW-DF2, 1.59 (47%) in r²SCAN+rVV10, 1.94 (57%) in optB88-vdW and 1.76 (52%) in RPBE. Every one was too far uphill in every method, so the methods' spread doesn't show this error. VASP repeated three of them in all but RPBE, and was a further 0.05 to 0.36 eV uphill (2% to 13% of the error). In rev-vdW-DF2, 93 differences between them of over 0.3 eV (5.1 on average) were 15% off, and 95% had the right sign. So rev-vdW-DF2 missed our pass mark (0.5 eV and 15%). For 3 that burn two precursors' ligands, the mean absolute error was 5.53 eV (8.9% of the mean size) in rev-vdW-DF2, 4.46 (7.1%) in r²SCAN+rVV10, 5.67 (9.1%) in optB88-vdW and 4.88 (7.8%) in RPBE. So rev-vdW-DF2 missed our pass mark (the same).", "Against 15 barriers of small molecules on Ru, Rh, Ir and NiAl, derived from measurements (three are those of functionals that match molecular beams, one of them RPBE), the mean absolute error was 0.41 eV (46% of the mean size) in rev-vdW-DF2, 0.50 (55%) in r²SCAN+rVV10, 0.35 (39%) in optB88-vdW and 0.16 (18%) in RPBE. On average rev-vdW-DF2 put the 7 from the gas 0.56 eV (77%) too low, the 5 splittings on the surface 0.29 eV (31%) too low and the 3 recombinations 0.28 eV (22%) too high. In rev-vdW-DF2, 29 differences between them of over 0.2 eV (0.87 on average) were 58% off, and 86% had the right sign. So rev-vdW-DF2 missed our pass mark (0.2 eV and 25%, with differences under 50% off and 85% right in sign). RPBE met it. Trends between faces are barely tested. No measured case had a halogen, a precursor or a large ligand, or was on Mo or a silicide.", "Against 9 binding energies of H, O and small molecules on Ru, Rh and Ir, derived from measurements, the mean absolute error was 0.33 eV (29% of the mean size) in rev-vdW-DF2, 0.49 (43%) in r²SCAN+rVV10, 0.33 (29%) in optB88-vdW and 0.29 (25%) in RPBE. In rev-vdW-DF2, all of them were too strong. RPBE's error is mostly that of NH₃ and two alkanes, which it binds too weakly or not at all. In rev-vdW-DF2, 7 differences between them of over 0.2 eV (0.61 on average) were 25% off, and 100% had the right sign. So rev-vdW-DF2 missed our pass mark (0.2 eV and 25%, with differences under 50% off and 85% right in sign). Trends between faces are barely tested. No measured case had a halogen, a precursor or a large ligand, or was on Mo or a compound."], "this_network": {"fragments": 45, "steps": {"with a saddle": 65, "with no saddle on their lowest proposed path": 3, "with an estimated top": 1, "dropped, since a fragment of theirs falls apart by itself": 2}, "layers": 9}, "how_steps_are_given": "Each functional's list is the reaction energy and the barrier (electronic, in eV), and log10 of the rate constant per second at 200, 300 and 400 °C. All are for the bare face, and count from reactants that lie apart, so crowding changes them. A rate is the constant times each reactant's coverage, and a landing's is for one site at its dose's pressure. The bonds and the prefactor are rev-vdW-DF2's, and the prefactor goes with the electronic barrier at 300 °C. The lists of fastest steps rank only scissions, chosen transfers and desorption, and not additions or most other reverse steps, which may be faster.", "cycle": {"simulation": "rev-vdW-DF2's at 575 °C", "outcome": "self-limited growth, with solid SiO2 favoured", "its last cycle's balance for each W atom, to two figures, without traces but with side reactions, which an endless supply of gas can make huge": "WO2Cl2(g) + 5 SiH4(g) → WSi2(s) + SiCl2(g) + 2 SiO(g) + 10 H2(g)", "route": "One closed route along that cycle's net flows, for one unit of WSi2. Others run beside it, so its net reaction needn't be the balance.", "net": {"reaction": "WO2Cl2(g) + 5 SiH4(g) → WSi2(s) + SiCl2(g) + 2 SiO(g) + 10 H2(g)", "electronic energy, and free energy at 200, 300 and 400 °C with each gas at 1 bar, in eV": {"rev-vdW-DF2": [1.85, -2.41, -3.21, -4.04], "r²SCAN+rVV10": [2.8, -1.46, -2.26, -3.08], "optB88-vdW": [2.42, -1.83, -2.64, -3.46], "RPBE": [2.7, -1.56, -2.36, -3.18]}, "agreement": "The functionals agree on the sign at 300 °C, where they differ by up to 0.95 eV, or 36% of its mean size.", "by_other_methods": {"about": "Enthalpy at 298 K, partly from measurement. The gases and the solid's free atoms are in each method, in Gaussians, with rev-vdW-DF2's vibrations. The atoms condense by their elements' measured enthalpies of sublimation (CRC Handbook, 2000), and a compound forms from its elements in rev-vdW-DF2. It has no spin–orbit coupling, whose lowering of a heavy atom would put deposition further downhill. No rate or simulation uses it. Against the tabulated enthalpies of 12 reductions of gaseous halides and oxides by H₂, the mean absolute error was 0.46 eV (20% of the mean size) in ωB97M-V, 0.55 (23%) in ωB97M(2) and 0.35 (15%) in CCSD(T). So ωB97M-V missed our pass mark (0.5 eV and 15%). On the 26 reactions by which the slabs' methods were checked, the mean absolute error was 0.72 eV (21% of the mean size) in ωB97M-V, 0.85 (25%) in ωB97M(2) and 0.32 (9.4%) in CCSD(T). On the 3 that burn ligands, the mean absolute error was 1.68 eV (2.7% of the mean size) in ωB97M-V, 1.68 (2.7%) in ωB97M(2) and 0.32 (2.1%) in CCSD(T) (on the 1 that gave a value). No scored case had Rh or Ir.", "enthalpy_at_25_°C_eV": {"CCSD(T)": 1.37, "ωB97M-V": 0.9, "ωB97M(2)": 1.87}}}, "doses": [{"dose": "WO2Cl2", "sum": "WO2Cl2(g) + 3 Si* → WSi2(s) + SiCl2(g) + 2 O*", "steps": [{"step": "WO2Cl2(g) → WO2Cl2*", "rev-vdW-DF2": [-2.94, 0.0, 3.7, 3.6, 3.6], "r²SCAN+rVV10": [-3.32, 0.0, 3.7, 3.6, 3.6], "optB88-vdW": [-2.98, 0.0, 3.7, 3.6, 3.6], "RPBE": [-1.45, 0.0, 3.7, 3.6, 3.6]}, {"step": "WO2Cl2* + Si* → WO2Cl* + SiCl*", "rev-vdW-DF2": [-0.27, 0.75, 4.9, 6.3, 7.3], "r²SCAN+rVV10": [-0.47, 0.77, 4.7, 6.1, 7.1], "optB88-vdW": [0.77, 4.8, 6.2, 7.2], "RPBE": [-0.48, 0.7, 5.4, 6.7, 7.6], "bonds_at_the_saddle": "W–Cl 2.54 Å, Cl–Si 2.62 Å", "log10_prefactor": 12.9}, {"step": "WO2Cl* → WO2* + Cl*", "rev-vdW-DF2": [-0.09, 0.35, 8.5, 9.1, 9.6], "r²SCAN+rVV10": [-0.09, 0.41, 7.8, 8.6, 9.1], "optB88-vdW": [-0.08, 0.27, 9.3, 9.8, 10.1], "RPBE": [-0.17, 0.43, 7.6, 8.4, 9.0], "bonds_at_the_saddle": "W–Cl 2.66 Å", "log10_prefactor": 12.2}, {"step": "WO2* → WO* + O*", "rev-vdW-DF2": [0.23, 1.4, -1.3, 1.3, 3.2], "r²SCAN+rVV10": [0.24, 1.59, -3.3, -0.4, 1.7], "optB88-vdW": [0.2, 1.37, -1.0, 1.6, 3.3], "RPBE": [0.11, 1.36, -0.9, 1.6, 3.4], "bonds_at_the_saddle": "W–O 2.54 Å", "log10_prefactor": 13.6}, {"step": "SiCl* + Cl* → SiCl2*", "rev-vdW-DF2": [0.55, 6.5, 7.6, 8.3], "r²SCAN+rVV10": [0.29, 0.65, 5.5, 6.7, 7.5], "optB88-vdW": [0.25, 0.57, 6.3, 7.4, 8.1], "RPBE": [0.37, 0.7, 5.0, 6.3, 7.2], "bonds_at_the_saddle": "Cl–Si 2.30 Å", "log10_prefactor": 12.4}, {"step": "SiCl2* → SiCl2(g)", "rev-vdW-DF2": [2.21, 2.21, -5.4, -1.5, 1.2], "r²SCAN+rVV10": [2.61, 2.61, -9.7, -5.1, -1.8], "optB88-vdW": [2.17, 2.17, -5.0, -1.2, 1.4], "RPBE": [1.48, 1.48, 2.4, 4.9, 6.7], "log10_prefactor": 17.9}, {"step": "WO* → W(s) + O*, as at a kink, with no saddle by assumption", "reaction_energy_eV": {"rev-vdW-DF2": -0.54, "r²SCAN+rVV10": -0.7, "optB88-vdW": -0.56, "RPBE": -0.1}}, {"step": "1/2 W(s) + Si* → 1/2 WSi2(s)", "times": "2", "reaction_energy_eV": {"rev-vdW-DF2": -0.52, "r²SCAN+rVV10": -0.62, "optB88-vdW": -0.48, "RPBE": -0.51}}]}, {"dose": "SiH4", "sum": "5 SiH4(g) + 2 O* → 2 SiO(g) + 10 H2(g) + 3 Si*", "steps": [{"step": "SiH4(g) → SiH4*", "times": "5", "rev-vdW-DF2": [-0.23, 0.0, 5.2, 5.1, 5.1], "r²SCAN+rVV10": [-0.23, 0.0, 5.2, 5.1, 5.1], "optB88-vdW": [-0.28, 0.0, 5.2, 5.1, 5.1], "RPBE": [0.1, 0.1, 3.1, 3.6, 3.9]}, {"step": "SiH4* → SiH3* + H*", "times": "5", "rev-vdW-DF2": [-1.17, 0.45, 6.5, 7.3, 7.8], "r²SCAN+rVV10": [-1.36, 0.38, 7.4, 8.0, 8.4], "optB88-vdW": [-1.15, 0.55, 5.5, 6.4, 7.1], "RPBE": [-1.18, 0.59, 5.0, 6.1, 6.8], "bonds_at_the_saddle": "Si–H 1.80 Å", "log10_prefactor": 11.3}, {"step": "SiH3* → SiH2* + H*", "times": "5", "note": "Its lowest proposed path had no saddle. Any further barrier is the height of a pose on that path over the lowest one.", "rev-vdW-DF2": [-0.42, 9.0, 9.4, 9.7], "r²SCAN+rVV10": [-0.56, 0.19, 9.8, 10.0, 10.2], "optB88-vdW": [-0.34, 0.38, 7.6, 8.3, 8.7], "RPBE": [0.48, 6.6, 7.5, 8.0], "log10_prefactor": 11.7}, {"step": "SiH2* → SiH* + H*", "times": "5", "rev-vdW-DF2": [-0.21, 0.56, 7.1, 8.1, 8.8], "r²SCAN+rVV10": [-0.27, 0.63, 6.3, 7.4, 8.2], "optB88-vdW": [-0.2, 0.6, 6.6, 7.7, 8.4], "RPBE": [-0.22, 0.63, 6.4, 7.5, 8.2], "bonds_at_the_saddle": "Si–H 2.01 Å", "log10_prefactor": 13.0}, {"step": "SiH* → Si* + H*", "times": "5", "rev-vdW-DF2": [-0.42, 0.31, 10.1, 10.7, 11.0], "r²SCAN+rVV10": [-0.38, 0.47, 8.4, 9.3, 9.8], "optB88-vdW": [-0.35, 0.35, 9.7, 10.3, 10.7], "RPBE": [-0.48, 0.28, 10.4, 10.9, 11.2], "bonds_at_the_saddle": "Si–H 2.09 Å", "log10_prefactor": 13.4}, {"step": "Si* + O* → SiO*", "times": "2", "rev-vdW-DF2": [-0.03, 0.36, 9.0, 9.6, 10.1], "r²SCAN+rVV10": [0.07, 0.41, 8.4, 9.2, 9.7], "optB88-vdW": [-0.04, 0.38, 8.8, 9.5, 10.0], "RPBE": [-0.12, 0.35, 9.1, 9.7, 10.2], "bonds_at_the_saddle": "O–Si 2.49 Å", "log10_prefactor": 12.8}, {"step": "SiO* → SiO(g)", "times": "2", "rev-vdW-DF2": [2.45, 2.45, -9.0, -4.6, -1.5], "r²SCAN+rVV10": [2.81, 2.81, -12.9, -7.8, -4.3], "optB88-vdW": [2.32, 2.32, -7.6, -3.5, -0.6], "RPBE": [1.97, 1.97, -3.9, -0.4, 2.0], "log10_prefactor": 16.9}, {"step": "2 H* → H2*", "times": "10", "rev-vdW-DF2": [1.08, 1.73, -4.5, -1.4, 0.8], "r²SCAN+rVV10": [1.31, 1.92, -6.5, -3.0, -0.6], "optB88-vdW": [1.08, 1.8, -5.2, -2.0, 0.3], "RPBE": [1.06, 1.8, -5.1, -1.9, 0.3], "bonds_at_the_saddle": "H–H 0.95 Å", "log10_prefactor": 13.8}, {"step": "H2* → H2(g)", "times": "10", "rev-vdW-DF2": [0.06, 0.06, 11.3, 11.2, 11.2], "r²SCAN+rVV10": [0.06, 0.06, 11.4, 11.3, 11.2], "optB88-vdW": [0.08, 0.08, 11.1, 11.1, 11.1], "RPBE": [-0.02, 0.0, 12.2, 12.0, 11.8], "log10_prefactor": 11.8}]}]}, "competing_reactions": {"fastest_steps_of_each_reactant_and_ligand": {"WO2Cl2*": [{"step": "WO2Cl2* + Si* → WO2Cl* + SiCl*", "values": "as above"}, {"step": "WO2Cl2* → WO2Cl* + Cl*", "rev-vdW-DF2": [-0.85, 4.9, 6.3, 7.3], "r²SCAN+rVV10": [-1.03, 0.78, 4.6, 6.1, 7.1], "optB88-vdW": [-0.77, 0.74, 5.0, 6.4, 7.4], "RPBE": [-1.07, 0.47, 7.9, 8.8, 9.4], "bonds_at_the_saddle": "W–Cl 4.03 Å", "log10_prefactor": 13.0}, {"step": "WO2Cl2* → WOCl2* + O*", "rev-vdW-DF2": [0.21, 1.09, 1.3, 3.3, 4.8], "r²SCAN+rVV10": [-0.05, 1.17, 0.5, 2.7, 4.2], "optB88-vdW": [0.29, 1.03, 2.0, 3.9, 5.2], "RPBE": [0.36, 1.17, 0.4, 2.6, 4.1], "bonds_at_the_saddle": "W–O 3.08 Å", "log10_prefactor": 12.9}, {"step": "WO2Cl2* → WO2Cl2(g)", "rev-vdW-DF2": [2.94, 2.94, -12.4, -7.1, -3.4], "r²SCAN+rVV10": [3.32, 3.32, -16.5, -10.5, -6.3], "optB88-vdW": [2.98, 2.98, -12.8, -7.4, -3.7], "RPBE": [1.45, 1.45, 3.5, 6.0, 7.7], "log10_prefactor": 18.8}], "SiH4*": [{"step": "SiH4* → SiH4(g)", "rev-vdW-DF2": [0.23, 0.23, 11.5, 11.7, 11.8], "r²SCAN+rVV10": [0.23, 0.23, 11.5, 11.7, 11.8], "optB88-vdW": [0.28, 0.28, 11.0, 11.3, 11.5], "RPBE": [-0.1, 0.0, 13.0, 13.1, 13.1], "log10_prefactor": 13.7}, {"step": "SiH4* → SiH3* + H*", "values": "as above"}, {"step": "SiH4* + Cl* → SiH3* + HCl*", "rev-vdW-DF2": [0.68, 1.49, -3.5, -0.9, 0.9], "r²SCAN+rVV10": [0.7, 1.55, -4.2, -1.5, 0.5], "optB88-vdW": [0.73, 1.59, -4.6, -1.8, 0.1], "RPBE": [0.65, 1.68, -5.6, -2.6, -0.5], "bonds_at_the_saddle": "Si–H 1.80 Å, H–Cl 1.72 Å", "log10_prefactor": 12.2}]}, "the_precursor_alone": {"about": "One dose and purge of the precursor on the clean face at 400 °C, in rev-vdW-DF2's simulation.", "gases_given_off_less_taken_up_per_nm2": {"WO2Cl2(g)": -7.1, "SiCl2(g)": 7.1, "SiCl4(g)": 0.0069}, "left_on_each_nm2": {"O*": 14, "SiO*": 0.38}, "one_of_its_routes": "1/2 WSi2(s) + WO2Cl2(g) → 3/2 W(s) + SiCl2(g) + 2 O*", "steps": [{"step": "WO2Cl2(g) → WO2Cl2*", "values": "as above"}, {"step": "WO2Cl2* → WO2Cl* + Cl*", "values": "as above"}, {"step": "WO2Cl* → WOCl* + O*", "rev-vdW-DF2": [0.05, 1.12, 1.0, 3.1, 4.5], "r²SCAN+rVV10": [-0.05, 1.34, -1.3, 1.2, 2.9], "optB88-vdW": [0.03, 1.1, 1.2, 3.3, 4.7], "RPBE": [0.09, 1.24, -0.3, 2.0, 3.6], "bonds_at_the_saddle": "W–O 2.33 Å", "log10_prefactor": 12.9}, {"step": "WOCl* → WO* + Cl*", "rev-vdW-DF2": [0.09, 0.54, 6.5, 7.5, 8.2], "r²SCAN+rVV10": [0.19, 0.59, 6.0, 7.1, 7.9], "optB88-vdW": [0.1, 0.56, 6.4, 7.4, 8.1], "RPBE": [-0.16, 0.54, 6.6, 7.6, 8.3], "bonds_at_the_saddle": "W–Cl 3.04 Å", "log10_prefactor": 12.3}, {"step": "WO* → W(s) + O*, as at a kink, with no saddle by assumption", "values": "as above"}, {"step": "1/2 WSi2(s) → 1/2 W(s) + Si*", "reaction_energy_eV": {"rev-vdW-DF2": 0.52, "r²SCAN+rVV10": 0.62, "optB88-vdW": 0.48, "RPBE": 0.51}}, {"step": "Cl* + Si* → SiCl*", "rev-vdW-DF2": [0.58, 0.9, 2.6, 4.3, 5.5], "r²SCAN+rVV10": [0.56, 0.95, 2.1, 3.9, 5.1], "optB88-vdW": [0.51, 0.86, 3.1, 4.7, 5.8], "RPBE": [0.59, 0.98, 1.8, 3.6, 4.9], "bonds_at_the_saddle": "Si–Cl 2.27 Å", "log10_prefactor": 12.2}, {"step": "SiCl* + Cl* → SiCl2*", "values": "as above"}, {"step": "SiCl2* → SiCl2(g)", "values": "as above"}]}, "by_thermodynamics": {"about": "Each reactant's most favourable overall reaction by itself or with the film, whatever its rate, among the calculated solids and this network's gases, by rev-vdW-DF2's free energy at 300 °C.", "WO2Cl2": {"reaction": "3/4 WSi2(s) + WO2Cl2(g) → SiO2(s) + 7/4 W(s) + 1/2 SiCl4(g)", "electronic energy, and free energy at 200, 300 and 400 °C with each gas at 1 bar, in eV": {"rev-vdW-DF2": [-3.83, -3.12, -2.98, -2.85], "r²SCAN+rVV10": [-4.46, -3.75, -3.62, -3.48], "optB88-vdW": [-4.1, -3.38, -3.25, -3.11], "RPBE": [-2.79, -2.08, -1.95, -1.81]}, "agreement": "The functionals agree on the sign at 300 °C, where they differ by up to 1.67 eV, or 57% of its mean size."}, "SiH4": {"reaction": "SiH4(g) → Si(s) + 2 H2(g)", "electronic energy, and free energy at 200, 300 and 400 °C with each gas at 1 bar, in eV": {"rev-vdW-DF2": [-0.24, -0.74, -0.84, -0.94], "r²SCAN+rVV10": [-0.18, -0.69, -0.78, -0.88], "optB88-vdW": [-0.2, -0.7, -0.8, -0.9], "RPBE": [0.0, -0.51, -0.6, -0.7]}, "agreement": "The functionals agree on the sign at 300 °C, where they differ by up to 0.24 eV, or 32% of its mean size."}}, "decomposition_in_the_gas": {"method": "Single points in Gaussian bases in our DFT code, on PBE0-D3(BJ) structures, for the single steps that a search with the learned potential OrbMol-v2 found likeliest. Saddles have transition-state theory's rates, and bonds that break without one a ceiling, from rejoining at every collision. The rates are for 10 Pa of the vapour in 100 Pa of N2, and are forward ones alone, so less is lost where the products rejoin. Surfaces, chains and routes of several steps aren't counted, and can be far faster. Against 5 measured rates of silanes' and aluminium alkyls' eliminations at high pressure, the rates were off by a mean factor of 18.1 in ωB97M-V, 19.8 in PBE0-D3(BJ) and 86.0 in r²SCAN-D4. As free-energy barriers, in ωB97M-V, 8 differences between them of over 0.2 eV (0.68 on average) were 29% off, and 100% had the right sign. So ωB97M-V missed our pass mark (tenfold, with differences under 50% off and 85% right in sign). No transition metal's rate was checked, nor the slowing at low pressure. These rates aren't in the simulation.", "WO2Cl2": {"fastest_at_400_°C": "WO2Cl2 → WO2Cl + Cl", "log10 of a ceiling on the calculated channels' forward rate per second at 200, 300 and 400 °C": {"ωB97M-V": [-31.6, -23.5, -17.9], "PBE0-D3(BJ)": [-32.3, -24.1, -18.4], "r²SCAN-D4": [-33.5, -25.1, -19.2], "ωB97M(2)": [-32.5, -24.3, -18.6], "CCSD(T)": [-31.6, -23.5, -17.9]}}, "SiH4": {"fastest_at_400_°C": "SiH4 → SiH2 + H2", "doubts": ["This molecule is one of the check's. At 837 °C and high pressure, ωB97M-V's rate for single molecules is 7.4 times too slow."], "log10 of the calculated channels' forward rate per second at 200, 300 and 400 °C": {"ωB97M-V": [-13.9, -9.4, -6.3], "PBE0-D3(BJ)": [-14.8, -10.2, -6.9], "r²SCAN-D4": [-15.2, -10.5, -7.2], "ωB97M(2)": [-14.9, -10.2, -7.0], "CCSD(T)": [-14.4, -9.8, -6.7]}}}}, "simulated_growth": {"about": "Simulated every 25 °C. Growth is the metal's atoms a nm² in the last cycle, and counts from 0.15. It's unlimited, as in chemical vapour deposition, if it's over 30 or if a dose of the precursor by itself still deposits over a quarter as much after 200 to 1,900 s of it, on the shared steps, which lack any traps or routes that this cycle's add. That deposit may then still be changing, by tenfold or more. What one reactant deposits otherwise is named at about that share, and etching is a net loss of the metal. Such rates assume an endless supply of gas. Self-limited growth needn't be saturated, since the cycle may clear the residues that stop a reactant by itself. A window is where growth is self-limited, the metal's share of the deposit is within 9 at.% of the film's, the precursor doesn't go on depositing with its residues, and no foreign solid is named. One is named only if it's favoured at the end of every dose (in unlimited growth, of the precursor's), among the elements and the incomplete set of compounds, nearly all binary, that were calculated. The face also has to hold over one atom a nm² of each of its foreign elements, even if only in whole ligands, so a solid may be favoured within a window too. Of several, the one that gains most for each of its atoms is named, though another may be more stable. All four functionals put every checked deposition from a halide, a carbonyl or RuO4 too far uphill, by about half of its enthalpy's mean size, so a lack of growth, or etching, may be false even where they agree.", "doubt": "SiO leaves as fast as its vapour pressure in the model allows at 550 to 650 °C in rev-vdW-DF2; 550 to 650 °C in optB88-vdW; 425 to 475 °C in RPBE. That rate is an upper bound, and the pressure can be several powers of ten off, so any etching, onset or end of growth there is unsure. In rev-vdW-DF2 WO2Cl2's dose is over 10,000 times its vapour pressure at 50 °C, so it would probably just condense there. The model doesn't let it, so any growth there may be false. Near or below the simulated amounts of O* and Si*, DFT's layers rebuild the face or react, so their saturation is unsure, and a real face may go on reacting.", "rev-vdW-DF2": {"outcomes": {"50 to 550 °C": "no growth of WSi2, with solid SiO2 favoured", "575 to 650 °C": "self-limited growth, with solid SiO2 favoured"}, "°C": [100, 150, 200, 250, 300, 350, 400], "W in a cycle": [0.013, 0, 0, 0, 0, 0, 0], "Si in a cycle": [0, 0, 0.18, 0, 0, 0, 0], "W from the precursor alone": [0, 0, 0, 0, 0, 0, 0], "still_changing_in_the_last_cycle": "200 to 225 °C", "at_400_°C_where_the_cycles_give_no_growth": {"left_on_each_nm2": {"O*": 16, "Si*": 6.7, "SiO*": 3.3}}}, "r²SCAN+rVV10": {"outcomes": {"50 to 650 °C": "no growth of WSi2, with solid SiO2 favoured"}, "°C": [100, 150, 200, 250, 300, 350, 400], "W in a cycle": [0, 0.0074, 0, 0.014, 0, 0, 0], "Si in a cycle": [0, 0.015, 0.018, 0.027, 0, 0, 0], "W from the precursor alone": [0, 0, 0.022, 0, 0, 0, 0], "still_changing_in_the_last_cycle": "150 to 175, 225 and 275 °C", "earlier_cycles_that_did_grow_where_the_last_doesn't,_if_ten_or_more": {"325 °C": 10}, "at_400_°C_where_the_cycles_give_no_growth": {"left_on_each_nm2": {"O*": 16, "SiO*": 5.0, "Si*": 2.3, "H*": 0.054}}}, "optB88-vdW": {"outcomes": {"50 to 550 °C": "no growth of WSi2, with solid SiO2 favoured", "575 to 650 °C": "self-limited growth, with solid SiO2 favoured"}, "°C": [100, 150, 200, 250, 300, 350, 400], "W in a cycle": [0.031, 0, 0, 0, 0, 0, 0], "Si in a cycle": [-0.015, 0, 0.16, 0, 0, 0, 0], "W from the precursor alone": [0, 0.016, 0, 0, 0, 0, 0], "still_changing_in_the_last_cycle": "100, 200 and 250 °C", "at_400_°C_where_the_cycles_give_no_growth": {"left_on_each_nm2": {"O*": 16, "Si*": 8.0, "SiO*": 2.7, "H*": 0.055}, "most_limiting_step": "The face is still slowly filling with O, of which the doses remove less than they bring."}}, "RPBE": {"outcomes": {"50 to 425 °C": "no growth of WSi2, with solid SiO2 favoured", "450 °C": "self-limited growth, off the film's composition, with solid SiO2 favoured", "475 to 600 °C": "self-limited growth, off the film's composition", "625 to 650 °C": "self-limited growth, off the film's composition; a dose converts or removes nearly all of the main solid within reach, so the amounts may depend on that assumed depth"}, "°C": [100, 150, 200, 250, 300, 350, 400], "W in a cycle": [0.0072, 0.0052, 0, 0, 0, 0.018, 0.025], "Si in a cycle": [0, -0.012, 0, 0, 0.032, 0.036, 0.05], "W from the precursor alone": [0, 0.011, 0, 0, 0, 0, 0], "still_changing_in_the_last_cycle": "125 to 150 and 350 to 400 °C", "earlier_cycles_that_did_grow_where_the_last_doesn't,_if_ten_or_more": {"175 °C": 12}, "at_400_°C_where_the_cycles_give_no_growth": {"left_on_each_nm2": {"O*": 12, "SiO*": 2.3, "Si*": 1.4}, "most_limiting_step": "SiO* → SiO(g), in the dose and purge of SiH4. Its barrier on the bare face is 1.97 eV. Made ten times faster both ways, it raises the growth a few cycles later from 0.024 to 0.1, the most of 1 tried that pile up no residue. Over the last 20 of 200 more cycles the mean growth is 0.16 with that haste, and 0.021 without. The gas's vapour pressure may be what limits it."}}, "rev-vdW-DF2, if every adsorbate crowds every other": {"50 to 525 °C": "no growth of WSi2, with solid SiO2 favoured", "550 to 600 °C": "no growth of WSi2", "625 to 650 °C": "self-limited growth, with solid SiO2 favoured"}, "rev-vdW-DF2, if a metal atom can join or leave the film with one halogen, as at a kink": {"50 to 550 °C": "no growth of WSi2, with solid SiO2 favoured", "575 to 650 °C": "self-limited growth, with solid SiO2 favoured"}}, "one_simulated_cycle": {"about": "Cycle 31 of rev-vdW-DF2's simulation at 575 °C, on each nm². Only the largest amounts are given.", "doses": [{"dose": "WO2Cl2", "gases_given_off_less_taken_up": {"WO2Cl2(g)": -0.24, "SiCl2(g)": 0.24, "SiO(g)": 0.15}, "left_after_its_purge": {"O*": 14, "Si*": 11, "SiO*": 1.4}, "change_in_solids": {"WSi2(s)": 0.24}}, {"dose": "SiH4", "gases_given_off_less_taken_up": {"H2(g)": 2.4, "SiH4(g)": -1.2, "SiO(g)": 0.32}, "left_after_its_purge": {"O*": 14, "Si*": 12, "SiO*": 0.95}, "change_in_solids": {}}]}, "simulated_window_up_to_400_°C": {"rev-vdW-DF2": "none", "r²SCAN+rVV10": "none", "optB88-vdW": "none", "RPBE": "none", "agreement": "No functional has one.", "rev-vdW-DF2, if every adsorbate crowds every other": "none", "rev-vdW-DF2, if a metal atom can join or leave the film with one halogen, as at a kink": "none"}}